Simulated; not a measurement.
{"formula": "Ba6Pt3Bi", "space_group": "P2_1/m", "property": "Bader charges", "method": {"name": "r²SCAN, with Bader's analysis of the density", "program": "our DFT code", "known_error": "In our tests on over 100 crystals, our DFT code's and VASP's mean charges of an element differed by 0.01 e in the median, and by about 0.3 e at most, in perchlorates, where our DFT code's match a calculation with all the electrons."}, "notes": ["Sites are numbered by element in the order of the structure's list, and are given only where an element's atoms differ by 0.05 e or more.", "A Bader charge is not an oxidation state: in a salt it's usually smaller, and in an alloy it also counts how the atoms share the space.", "Our own script averages the atoms' charges, and gives any maximum of the density on a bond between two like atoms of a non-metal or metalloid to those atoms.", "Electrons between the atoms, as in an electride, count as an atom's unless the density has a maximum there.", "The values leave out spin–orbit coupling."], "structure": {"cell": {"a": 12.916, "b": 4.762, "c": 13.345, "beta": 108.14}, "sites": [["Ba", "2e", 0.0319, 0.25, 0.3944], ["Ba", "2e", 0.1044, 0.25, 0.9424], ["Ba", "2e", 0.3691, 0.25, 0.5384], ["Ba", "2e", 0.5782, 0.25, 0.9117], ["Ba", "2e", 0.7109, 0.25, 0.241], ["Ba", "2e", 0.7822, 0.25, 0.7371], ["Pt", "2e", 0.048, 0.25, 0.164], ["Pt", "2e", 0.3407, 0.25, 0.9152], ["Pt", "2e", 0.8166, 0.25, 0.5018], ["Bi", "2e", 0.4468, 0.25, 0.2991]], "relaxed_in": "r²SCAN", "starting_structure": "a calculated one from the Alexandria database"}, "values": {"mean_charges_e": {"Ba": 1.15, "Pt": -1.71, "Bi": -1.74}, "charges_of_unlike_sites_e": {"Ba1": 1.07, "Ba2": 1.13, "Ba3": 1.21, "Ba4": 1.17, "Ba5": 1.13, "Ba6": 1.17, "Pt1": -1.72, "Pt2": -1.64, "Pt3": -1.77}, "mean_basin_volumes_Å3": {"Ba": 32.9, "Pt": 44.9, "Bi": 58.0}}, "ground_state": {"method": "r²SCAN", "program": "our DFT code", "energy_above_hull_meV_per_atom": 37, "magnetic_order": "none"}, "run_times": {"this_property": ["Our DFT code, r²SCAN single point with Bader charges (20 atoms, 120 k-points): 25 s on 16 vCPUs (AMD EPYC)."]}}